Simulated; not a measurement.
{"formula": "Cs3V2Cl9", "space_group": "P6_3/mmc", "property": "infrared spectrum", "method": {"name": "r²SCAN+U+rVV10 (U = 1 eV on V), from the harmonic vibrations at Γ and the Born charges, with those charges from Berry phases, and with the electronic permittivity in HSE06", "program": "dft", "known_error": "In our tests of r²SCAN on 200 measured infrared and Raman lines of 41 crystals, half of the frequencies were within 1.6% and nine in ten within 7%, soft ones worst, but no intensity was compared with a measurement; none of those tests was on a magnet."}, "notes": ["In our tests HSE06's electronic permittivity was 5% below the measured one in MnO, and 7 to 25% below PBEsol+U's in four oxides.", "By symmetry, the optical modes are 5A1g + 6E1g + 8E2g, seen in Raman spectra alone; 5A2u + 7E1u, seen in infrared spectra alone; and A1u + 2A2g + 6B1g + 2B1u + B2g + 5B2u + 6E2u, seen in neither.", "Only a few kinds of bond are examined in naming a mode's motion, so it may also stretch others.", "The lines are at their harmonic, transverse frequencies. Stability away from Γ wasn't calculated. Intensities are areas, averaged over directions and for a mole of the formula as it's written. A relative one has the largest as 100, and is null where symmetry forbids the line. Brackets give the direction of the field that is absorbed. Only the main shares of the kinetic energy are given.", "The remaining notes are on the crystal's structure and ground state.", "In our tests on five chlorides and bromides, the gap in r²SCAN with a U was up to 1.5 eV too narrow.", "r²SCAN+U+rVV10 can choose the wrong magnetic order, or give one to a crystal that really has none."], "caution": "The crystal's structure or ground state is in some doubt; see the notes after the results.", "structure": {"cell": {"a": 7.19, "c": 17.747}, "sites": [["Cs", "2b", 0, 0, 0.25], ["Cs", "4f", "1/3", "2/3", 0.0799], ["V", "4f", "1/3", "2/3", 0.6569], ["Cl", "6h", 0.5152, 0.0304, 0.25], ["Cl", "12k", 0.1748, 0.3496, 0.5899]], "relaxed_in": "r²SCAN+U+rVV10 (U = 1 eV on V)", "starting_structure": "a calculated one from the Materials Project"}, "values": {"infrared_active_lines": 12, "strongest_line_cm-1": 341, "its_intensity_km_per_mol": 1078, "total_intensity_km_per_mol": 2036, "highest_polar_longitudinal_frequency_cm-1": 374, "lines": [{"frequency_cm-1": 23, "symmetry": "E2g", "relative_intensity": null, "raman_active": true, "kinetic_energy": "Cs 46%, Cl 39%"}, {"frequency_cm-1": 29, "symmetry": "E2u", "relative_intensity": null, "raman_active": false, "kinetic_energy": "Cs 63%, Cl 32%"}, {"frequency_cm-1": 41, "symmetry": "B1g", "relative_intensity": null, "raman_active": false, "kinetic_energy": "Cs 62%, Cl 29%"}, {"frequency_cm-1": 44, "symmetry": "E1g", "relative_intensity": null, "raman_active": true, "kinetic_energy": "Cs 68%, Cl 26%"}, {"frequency_cm-1": 54, "symmetry": "A1g", "relative_intensity": null, "raman_active": true, "kinetic_energy": "Cs 98%"}, {"frequency_cm-1": 54, "symmetry": "E1u (⊥ c)", "relative_intensity": 0, "raman_active": false, "kinetic_energy": "Cs 91%"}, {"frequency_cm-1": 56, "symmetry": "B1g", "relative_intensity": null, "raman_active": false, "kinetic_energy": "Cs 99%"}, {"frequency_cm-1": 56, "symmetry": "E2g", "relative_intensity": null, "raman_active": true, "kinetic_energy": "Cs 95%"}, {"frequency_cm-1": 59, "symmetry": "A2u (∥ c)", "relative_intensity": 0, "raman_active": false, "kinetic_energy": "Cs 99%"}, {"frequency_cm-1": 59, "symmetry": "B2u", "relative_intensity": null, "raman_active": false, "kinetic_energy": "Cs 96%"}, {"frequency_cm-1": 72, "symmetry": "E1g", "relative_intensity": null, "raman_active": true, "kinetic_energy": "Cl 62%, Cs 28%", "motion": "turns V₂Cl₉ groups"}, {"frequency_cm-1": 72, "symmetry": "A2u (∥ c)", "relative_intensity": 6, "raman_active": false, "kinetic_energy": "Cs 51%, Cl 35%"}, {"frequency_cm-1": 74, "symmetry": "B1g", "relative_intensity": null, "raman_active": false, "kinetic_energy": "Cl 39%, Cs 36%, V 24%", "motion": "shifts V₂Cl₉ groups"}, {"frequency_cm-1": 76, "symmetry": "A2g", "relative_intensity": null, "raman_active": false, "kinetic_energy": "Cl 100%", "motion": "turns V₂Cl₉ groups"}, {"frequency_cm-1": 77, "symmetry": "E2g", "relative_intensity": null, "raman_active": true, "kinetic_energy": "Cs 54%, Cl 33%"}, {"frequency_cm-1": 77, "symmetry": "E1u (⊥ c)", "relative_intensity": 12, "raman_active": false, "kinetic_energy": "Cs 54%, Cl 32%"}, {"frequency_cm-1": 79, "symmetry": "E2u", "relative_intensity": null, "raman_active": false, "kinetic_energy": "Cl 52%, Cs 35%", "motion": "turns V₂Cl₉ groups"}, {"frequency_cm-1": 80, "symmetry": "B1u", "relative_intensity": null, "raman_active": false, "kinetic_energy": "Cl 100%", "motion": "turns V₂Cl₉ groups"}, {"frequency_cm-1": 94, "symmetry": "E2g", "relative_intensity": null, "raman_active": true, "kinetic_energy": "Cl 98%", "motion": "bends V₂Cl₉ groups"}, {"frequency_cm-1": 97, "symmetry": "E1u (⊥ c)", "relative_intensity": 0, "raman_active": false, "kinetic_energy": "Cl 98%", "motion": "bends V₂Cl₉ groups"}, {"frequency_cm-1": 101, "symmetry": "B2g", "relative_intensity": null, "raman_active": false, "kinetic_energy": "Cl 100%", "motion": "bends V₂Cl₉ groups"}, {"frequency_cm-1": 105, "symmetry": "A1u", "relative_intensity": null, "raman_active": false, "kinetic_energy": "Cl 100%", "motion": "bends V₂Cl₉ groups"}, {"frequency_cm-1": 118, "symmetry": "E2u", "relative_intensity": null, "raman_active": false, "kinetic_energy": "Cl 90%", "motion": "bends V₂Cl₉ groups"}, {"frequency_cm-1": 120, "symmetry": "E1g", "relative_intensity": null, "raman_active": true, "kinetic_energy": "Cl 82%, V 15%", "motion": "bends V₂Cl₉ groups"}, {"frequency_cm-1": 134, "symmetry": "B2u", "relative_intensity": null, "raman_active": false, "kinetic_energy": "Cl 79%, V 16%", "motion": "bends V₂Cl₉ groups"}, {"frequency_cm-1": 135, "symmetry": "A1g", "relative_intensity": null, "raman_active": true, "kinetic_energy": "Cl 84%", "motion": "bends V₂Cl₉ groups"}, {"frequency_cm-1": 140, "symmetry": "A2g", "relative_intensity": null, "raman_active": false, "kinetic_energy": "Cl 100%", "motion": "bends V₂Cl₉ groups"}, {"frequency_cm-1": 141, "symmetry": "E1u (⊥ c)", "relative_intensity": 3, "raman_active": false, "kinetic_energy": "Cl 94%", "motion": "bends V₂Cl₉ groups"}, {"frequency_cm-1": 141, "symmetry": "B1u", "relative_intensity": null, "raman_active": false, "kinetic_energy": "Cl 100%", "motion": "bends V₂Cl₉ groups"}, {"frequency_cm-1": 144, "symmetry": "E2g", "relative_intensity": null, "raman_active": true, "kinetic_energy": "Cl 96%", "motion": "bends V₂Cl₉ groups"}, {"frequency_cm-1": 158, "symmetry": "E1g", "relative_intensity": null, "raman_active": true, "kinetic_energy": "Cl 80%, V 19%", "motion": "bends V₂Cl₉ groups"}, {"frequency_cm-1": 158, "symmetry": "E2u", "relative_intensity": null, "raman_active": false, "kinetic_energy": "Cl 77%, V 22%", "motion": "bends V₂Cl₉ groups"}, {"frequency_cm-1": 173, "symmetry": "A2u (∥ c)", "relative_intensity": 5, "raman_active": false, "kinetic_energy": "Cl 85%", "motion": "bends V₂Cl₉ groups"}, {"frequency_cm-1": 176, "symmetry": "B1g", "relative_intensity": null, "raman_active": false, "kinetic_energy": "Cl 92%", "motion": "bends V₂Cl₉ groups"}, {"frequency_cm-1": 184, "symmetry": "E2g", "relative_intensity": null, "raman_active": true, "kinetic_energy": "Cl 92%", "motion": "bends V₂Cl₉ groups"}, {"frequency_cm-1": 185, "symmetry": "E1u (⊥ c)", "relative_intensity": 4, "raman_active": false, "kinetic_energy": "Cl 93%", "motion": "bends V₂Cl₉ groups"}, {"frequency_cm-1": 189, "symmetry": "E1g", "relative_intensity": null, "raman_active": true, "kinetic_energy": "Cl 99%"}, {"frequency_cm-1": 189, "symmetry": "E2u", "relative_intensity": null, "raman_active": false, "kinetic_energy": "Cl 99%"}, {"frequency_cm-1": 199, "symmetry": "B2u", "relative_intensity": null, "raman_active": false, "kinetic_energy": "Cl 74%, V 26%", "motion": "bends V₂Cl₉ groups"}, {"frequency_cm-1": 199, "symmetry": "A1g", "relative_intensity": null, "raman_active": true, "kinetic_energy": "Cl 71%, V 29%", "motion": "bends V₂Cl₉ groups"}, {"frequency_cm-1": 209, "symmetry": "E2g", "relative_intensity": null, "raman_active": true, "kinetic_energy": "Cl 94%", "motion": "stretches V–Cl"}, {"frequency_cm-1": 210, "symmetry": "E1u (⊥ c)", "relative_intensity": 2, "raman_active": false, "kinetic_energy": "Cl 92%", "motion": "stretches V–Cl"}, {"frequency_cm-1": 243, "symmetry": "A2u (∥ c)", "relative_intensity": 25, "raman_active": false, "kinetic_energy": "Cl 69%, V 31%", "motion": "stretches V–Cl"}, {"frequency_cm-1": 261, "symmetry": "B1g", "relative_intensity": null, "raman_active": false, "kinetic_energy": "Cl 81%, V 18%", "motion": "stretches V–Cl"}, {"frequency_cm-1": 269, "symmetry": "A1g", "relative_intensity": null, "raman_active": true, "kinetic_energy": "Cl 91%", "motion": "stretches V–Cl symmetrically"}, {"frequency_cm-1": 269, "symmetry": "B2u", "relative_intensity": null, "raman_active": false, "kinetic_energy": "Cl 92%", "motion": "stretches V–Cl symmetrically"}, {"frequency_cm-1": 322, "symmetry": "E1g", "relative_intensity": null, "raman_active": true, "kinetic_energy": "V 50%, Cl 50%", "motion": "stretches V–Cl antisymmetrically"}, {"frequency_cm-1": 327, "symmetry": "A2u (∥ c)", "relative_intensity": 31, "raman_active": false, "kinetic_energy": "Cl 71%, V 29%", "motion": "stretches V–Cl symmetrically"}, {"frequency_cm-1": 329, "symmetry": "E2u", "relative_intensity": null, "raman_active": false, "kinetic_energy": "Cl 50%, V 50%", "motion": "stretches V–Cl antisymmetrically"}, {"frequency_cm-1": 334, "symmetry": "E2g", "relative_intensity": null, "raman_active": true, "kinetic_energy": "V 57%, Cl 43%", "motion": "stretches V–Cl"}, {"frequency_cm-1": 341, "symmetry": "E1u (⊥ c)", "relative_intensity": 100, "raman_active": false, "kinetic_energy": "V 56%, Cl 44%", "motion": "stretches V–Cl"}, {"frequency_cm-1": 353, "symmetry": "B1g", "relative_intensity": null, "raman_active": false, "kinetic_energy": "Cl 58%, V 42%", "motion": "stretches V–Cl"}, {"frequency_cm-1": 363, "symmetry": "B2u", "relative_intensity": null, "raman_active": false, "kinetic_energy": "Cl 51%, V 49%", "motion": "stretches V–Cl symmetrically"}, {"frequency_cm-1": 364, "symmetry": "A1g", "relative_intensity": null, "raman_active": true, "kinetic_energy": "Cl 52%, V 48%", "motion": "stretches V–Cl symmetrically"}]}, "ground_state": {"method": "r²SCAN+U+rVV10", "program": "dft", "energy_above_hull_meV_per_atom": 0, "magnetic_order": "antiferromagnetic", "kind_of_order_is_decided_in_this_method": false}, "notes_on_the_results": {"notes": ["The Born charges, as means over directions and each element's atoms, are 1.33 for Cs, 2.84 for V and −1.08 for Cl. A line's dipole needn't follow from the mean Born charges, since their principal values run from −1.76 to −0.69 for Cl.", "The remaining notes are on the crystal's structure and ground state.", "The magnetic order is undecided, since the lowest states are too close to rank with confidence.", "The gap depends on the order: in r²SCAN+U+rVV10 and on the same k-points, another state, with a net moment of 4.0 μB per formula unit, has a gap that is 0.28 eV narrower."]}, "run_times": {"this_property": ["r²SCAN+U+rVV10 finite-difference Γ-point phonons with their ground state (28 atoms, 32 k-points, spin-polarised): 21 min on 16 vCPUs (Intel Xeon).", "r²SCAN+U+rVV10 single point with Berry-phase polarisation, 14 runs (28 atoms, 32 k-points, spin-polarised): 17 s to 2.0 min each on 16 vCPUs, summing to 11 min.", "HSE06 single point (28 atoms, 9 k-points, spin-polarised): 4.3 min on 16 vCPUs (AMD EPYC).", "HSE06 DFPT permittivity and Born charges with their ground state (28 atoms, 9 k-points, further k-points of its own for the field's response, spin-polarised): 9.5 min on 32 vCPUs (AMD EPYC).", "Together these used 15 vCPU-hours."]}}